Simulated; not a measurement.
{"formula": "Ac2CuAlO6", "space_group": "P4/mmm", "property": "magnetic ordering temperature, exchange couplings and magnons", "method": {"name": "r²SCAN linear response, with a classical Monte Carlo", "program": "The DFT code and UppASD 6.0.2", "known_error": "On insulators it came within a fifth of the measured ordering temperature for 10 of 16 in our first test, but within a quarter for only 3 of 11 in a second, where it gave 0.5 to 5 times the measured one."}, "notes": ["The spins are turned slightly, with all the electrons free to relax, and the energy is mapped on E = −Σ J e·e over pairs of unit vectors, so a positive J favours parallel spins.", "The response is on a k-mesh of 147 points, with 212 empty bands and a smearing of 0.05 eV.", "The Curie–Weiss temperature is much rougher than an ordering temperature, and can have the wrong sign where couplings compete.", "A coupling's neighbours are the number of such pairs that an atom of its first site has, on average.", "With the same couplings, quantum spins S would have mean-field and Curie–Weiss temperatures (S + 1)/S times as large as these classical ones.", "On Cu, r²SCAN's magnons are probably too high, as Sr₂CuO₂Cl₂'s are by over half.", "The values leave out spin–orbit coupling.", "The remaining notes are on the crystal's structure and ground state.", "r²SCAN can choose the wrong magnetic order, or give one to a crystal that really has none."], "caution": "Some of these results are doubtful; see the notes after them.", "structure": {"cell": {"a": 3.892, "c": 7.772}, "sites": [["Cu", "1a", 0, 0, 0], ["Al", "1b", 0, 0, 0.5], ["Ac", "2h", 0.5, 0.5, 0.2483], ["O", "2e", 0, 0.5, 0.5], ["O", "2f", 0, 0.5, 0], ["O", "2g", 0, 0, 0.2551]], "relaxed_in": "r²SCAN", "starting_structure": "a calculated one from the Alexandria database"}, "values": {"neel_temperature_K": 425, "mean_field_temperature_K": 816, "curie_weiss_temperature_K": -666, "model_keeps_the_order": true, "magnon_bandwidth_meV": null, "mean_spins_with_what_they_induce_μB": {"Cu": 1.19}, "chief_couplings": [{"pair": "Cu–Cu", "distance_Å": 3.89, "neighbours": 4, "spins": "opposed", "J_meV": -47.7}, {"pair": "Cu–Cu", "distance_Å": 5.5, "neighbours": 4, "spins": "parallel", "J_meV": -2.4}, {"pair": "Cu–Cu", "distance_Å": 7.78, "neighbours": 4, "spins": "parallel", "J_meV": 8.0}, {"pair": "Cu–Cu", "distance_Å": 7.78, "neighbours": 2, "spins": "opposed", "J_meV": -0.6}]}, "ground_state": {"method": "r²SCAN", "program": "dft", "energy_above_hull_meV_per_atom": 17, "magnetic_order": "antiferromagnetic"}, "notes_on_the_results": {"notes": ["In this calculation it is an insulator.", "All of one atom's couplings add up to: Cu +211 meV. In such a sum each counts as positive where it favours this order. The model fades them out between 7 and 14 Å, and each sum is of the faded ones, though the chief couplings are given whole. In the model, parallel spins lie 191 meV per spin above this order, with the structure held.", "Cooled in UppASD, the model ends in another collinear order, 0.23 meV per spin below this order. That gain is only 0.2% of the cooled state's energy. In that state the Cu–Cu pairs at 7.78 Å that are opposed in this order have a mean cosine of +1.00, and the Cu–Cu pairs at 8.70 Å that are parallel in this order have a mean cosine of −1.00. It differs only in how its layers are stacked, so it counts as the same.", "In one direction its order has next to no stiffness, since its layers or chains are hardly coupled or since couplings cancel, and a lone layer or chain of such spins never quite orders. So the Monte Carlo's figure is only an estimate: the temperature at which the order spreads across the finite sample that was simulated, or across one of its layers. Whether and where the real crystal orders would depend on its anisotropy and on quantum fluctuations, which are left out.", "Since this order isn't stable in the model, it has no magnons.", "The remaining notes are on the crystal's structure and ground state.", "Without a U, the gap in r²SCAN of a compound with moments on an open d shell can be several times too narrow."]}, "run_times": {"this_property": ["r²SCAN single point (20 atoms, 75 k-points, spin-polarised, light settings): 47 s on 4 vCPUs (Intel Xeon).", "r²SCAN single point with exchange couplings (20 atoms, 147 k-points, spin-polarised): 8.0 min on 16 vCPUs (Intel Xeon).", "UppASD, classical Heisenberg Monte Carlo temperature scan with the model's ground state (2 spins and 86 couplings per cell, supercells of some thousands of spins): 1.9 min on 16 vCPUs (AMD EPYC).", "Together these used 2.7 vCPU-hours."]}}